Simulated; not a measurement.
{"formula": "VPtSi", "space_group": "Pnma", "property": "effective masses", "method": {"name": "r²SCAN without spin–orbit coupling or phonons, as the bare bands' conductivity masses, averaged over each edge's carriers at 300 K", "program": "The DFT code and BoltzTraP2 26.3.1", "known_error": "Our tests don't cover masses that fail their checks, or that are from a gap under 0.1 eV."}, "notes": ["Carrier masses, by BoltzTraP2 on the DFT code's bands in r²SCAN without spin–orbit coupling, whose gap is 0.09 eV. They are averaged over the carriers in all of a band edge's valleys at 300 K, with one relaxation time. Below, k is in the reciprocal axes of the conventional cell. The figures in these notes are only a guide, and aren't given as values.", "The remaining notes are on the crystal's structure and ground state.", "r²SCAN can choose the wrong magnetic order, or give one to a crystal that really has none."], "caution": "Some of these results are doubtful; see the notes after them.", "structure": {"cell": {"a": 6.209, "b": 3.852, "c": 7.227}, "sites": [["V", "4c", 0.0284, 0.25, 0.1745], ["Pt", "4c", 0.1513, 0.25, 0.5651], ["Si", "4c", 0.2595, 0.25, 0.8768]], "relaxed_in": "r²SCAN", "starting_structure": "a calculated one from the Alexandria database"}, "values": {"electron_mass_mₑ": null, "hole_mass_mₑ": null}, "ground_state": {"method": "r²SCAN", "program": "dft", "energy_above_hull_meV_per_atom": 0, "magnetic_order": "antiferromagnetic"}, "notes_on_the_results": {"notes": ["Electrons, whose edge lies at Γ: 0.53 mₑ along a, 1.58 along c and 3.00 along b, with a harmonic mean of 1.05. Their density-of-states mass, with all bands and valleys, is 1.46 mₑ. At the edge's own wavevector, the next band of its spin lies 0.65 eV higher. Among the states within 0.1 eV of the edge, that vertical distance falls to about 0.27 eV.", "Holes, whose edge lies at a point near k = (0.33, 0, 0): 0.53 mₑ along b, 0.82 along c and 0.98 along a, with a harmonic mean of 0.73. Their density-of-states mass, with all bands and valleys, is 1.08 mₑ. At the edge's own wavevector, the next band of its spin lies 0.36 eV lower. Among the states within 0.1 eV of the edge, that vertical distance falls to about 0.19 eV.", "With a gap under 0.1 eV the masses are unsure, since a slight error in the levels could close it, or change a light mass greatly.", "The remaining notes are on the crystal's structure and ground state.", "Calculated moments can open a gap as narrow as this crystal's in one that is really a metal, as r²SCAN's do in TaSe₂, though a real gap may also be wider."]}, "run_times": {"this_property": ["r²SCAN single point with band energies, 6 runs (12 atoms, 224 k-points, spin-polarised): from 16 s (bands at 30 k-points) to 36 s (bands at 320 k-points) on 16 vCPUs (AMD EPYC), summing to 2.8 min.", "r²SCAN single point with band energies (12 atoms, 224 k-points, bands at 1 k-point, spin-polarised): 31 s on 4 vCPUs (AMD EPYC).", "BoltzTraP2, band interpolation and Boltzmann transport (12 atoms, 14 bands, 588 irreducible k-points): 33 s on 4 vCPUs (AMD EPYC).", "Together these used 49 vCPU-minutes."]}}